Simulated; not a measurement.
{"formula": "FePd2", "space_group": "Immm", "property": "Bader charges", "method": {"name": "r²SCAN, with Bader's analysis of the density", "program": "our DFT code", "known_error": "In our tests on over 100 crystals, our DFT code's and VASP's mean charges of an element differed by 0.01 e in the median, and by about 0.3 e at most, in perchlorates, where our DFT code's match a calculation with all the electrons."}, "notes": ["A Bader charge is not an oxidation state: in a salt it's usually smaller, and in an alloy it also counts how the atoms share the space.", "Our own script averages the atoms' charges, and gives any maximum of the density on a bond between two like atoms of a non-metal or metalloid to those atoms.", "Electrons between the atoms, as in an electride, count as an atom's unless the density has a maximum there.", "The remaining notes are on the crystal's structure and ground state.", "r²SCAN can give a metal moments that are too large, or that the real one lacks, and can choose the wrong order."], "values": {"mean_charges_e": {"Fe": 0.76, "Pd": -0.38}, "mean_basin_volumes_Å3": {"Fe": 10.7, "Pd": 16.0}}, "structure": {"cell": {"a": 2.814, "b": 3.544, "c": 8.553}, "sites": [["Fe", "2a", 0, 0, 0], ["Pd", "4i", 0, 0, 0.3413]], "relaxed_in": "r²SCAN", "starting_structure": "a calculated one from the Alexandria database"}, "ground_state": {"method": "r²SCAN", "program": "our DFT code", "energy_above_hull_meV_per_atom": 0, "magnetic_order": "ferromagnetic"}, "run_times": {"this_property": ["Our DFT code, r²SCAN single point with Bader charges (3 atoms, 5,184 k-points, spin-polarised): 28 s on 16 vCPUs (AMD EPYC)."]}}